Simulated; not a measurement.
{"formula": "BiScO3", "space_group": "C2/c", "property": "a calculation that gave no result", "of": {"calculation": "a search for hops in a learned potential", "settings": {"ion": "Sc", "by": "interstitial"}}, "method": {"name": "a search for hops in a learned potential, for the crystal as relaxed in r²SCAN", "program": "UPET 0.3.1, and the DFT code"}, "notes": ["The remaining notes are on the crystal's structure and ground state.", "With spin–orbit coupling a gap in r²SCAN is usually too narrow, so it needn't be nearer the real one than the gap without."], "structure": {"cell": {"a": 9.889, "b": 5.834, "c": 10.063, "beta": 108.47}, "sites": [["Bi", "8f", 0.1354, 0.1826, 0.6337], ["Sc", "4c", 0.25, 0.25, 0], ["Sc", "4e", 0, 0.2479, 0.25], ["O", "8f", 0.0809, 0.182, 0.082], ["O", "8f", 0.1474, 0.0317, 0.8344], ["O", "8f", 0.1602, 0.4642, 0.3673]], "relaxed_in": "r²SCAN", "starting_structure": "a calculated one from the Materials Project"}, "ground_state": {"method": "r²SCAN", "program": "dft", "energy_above_hull_meV_per_atom": 25, "magnetic_order": "none"}, "notes_on_the_results": {"notes": ["No barrier is given for interstitial Sc, since the search in the learned potential failed to reach the saddle of a hop that may decide the barrier, and a second search, in PET-OMat, gave no sound path either. So DFT had no sound path to calculate. The search ran in the learned potential PET-MAD, in a supercell of 60 atoms that repeats every 9.9 Å, with the crystal's lattice held. The interstitial and its saddles were then relaxed again in a cell of 300 atoms (16.2 Å), whose energies are given. The potential has no notion of charge. The interstitial can rest in several forms. Form A is at (0.83, 0.20, 0.97), with 5 O at 1.99 to 2.30 Å, 1 more O at 2.43 Å and 2 Bi at 2.82 to 3.23 Å (1 atom of Bi has moved 1.7 Å). Form B, which is 0.04 eV higher, is at (0.67, 0.30, 0.03), with 5 O at 1.98 to 2.30 Å, 1 more O at 2.42 Å and 2 Bi at 2.82 to 3.25 Å (1 atom of Bi has moved 1.8 Å). Form C, which is 0.62 eV higher, is at (0.53, 0.25, 0.17), with 5 O at 2.00 to 2.29 Å and 2 Bi at 2.82 to 3.10 Å (1 atom of Bi has moved 1.7 Å). Energies are counted from the interstitial's lowest form. The interstitial's lowest hops are one from form A to form A, in which 2 atoms move together, by 3.35 and 2.78 Å, with its saddle at 1.84 eV (3.41 in the smaller cell); one from form C to form C, in which 2 atoms move together, by 3.08 and 3.03 Å, at 1.97 eV (3.30 in the smaller cell). Of 40 candidate hops, 2 were followed to a saddle. As the potential relaxes them, without DFT, the hops that it followed to a saddle cross the crystal along b at 1.84 eV, which fails a check and may be far off. That figure doesn't count as a value. Halfway along, and roughly relaxed by the potential in the smaller cell, 2 hops whose saddles weren't reached lie at 0.49 eV and 0.52 eV. The search broke down there, so that is no result. Their bands had their highest images at 28.00 eV and 23.09 eV when given up, which is no result either. The search was then repeated with PET-OMat as the potential. As the potential relaxes them, without DFT, the hops that it followed to a saddle cross the crystal along b at 1.43 eV, which fails a check and may be far off. That figure doesn't count as a value. Halfway along, and roughly relaxed by the potential in the smaller cell, 2 hops whose saddles weren't reached lie at 0.51 eV and 0.53 eV. The search broke down there, so that is no result. Their bands had their highest images at 7.48 eV and 47.79 eV when given up, which is no result either. Every barrier, place, length and energy here, but the perfect crystal's, comes from structures that the learned potential relaxed and DFT didn't. Fixed settings of the search for hops, unless a run says otherwise: BFGS relaxes the defect's forms to 0.015 eV/Å or for 150 steps, whichever comes first. Each hop is first relaxed halfway along, in up to 5 of the roomiest ways past the atoms in between. Only hops that may bear on a barrier, and a few more, get a band, by one of those ways. Another way gets one only if its middle lies below that band's top, so a lower way can be missed. A band starts with 5 to 9 images between its ends, and has springs of 1 eV/Å² and the improved tangent. FIRE moves it to 0.3 eV/Å or for 25 steps, and then, with its top image climbing and looser limits for the others, to 0.04 eV/Å or for 80 steps. A band that passes a resting place is split there. A top image that hasn't settled is then moved on its own, by BFGS. A hop is given up if its ends relax to other places, if over 0.12 eV/Å is left on its top image, or if an atom jumps over 2.2 Å between images. In a larger cell BFGS relaxes each form and saddle to 0.01 eV/Å or for 110 steps, with a saddle kept from moving along its band. Any band still running 120 minutes into the search is stopped, and so is any relaxation at 180 minutes. Within one search, any second potential only recalculates the energies, with no atom moved, and its figures aren't given here.", "The remaining notes are on the crystal's structure and ground state.", "The crystal's relaxation began in space group Cc with 20 atoms in the primitive cell, and ended within 0.03 Å of the higher symmetry of space group C2/c.", "Without spin–orbit coupling, a wide gap in r²SCAN of an oxide of Bi is typically within about 10% of the measured edge of absorption."]}, "run_times": {"this_calculation": ["The learned potential PET-MAD, relaxations and nudged elastic bands for an interstitial's hops, then single points of the smaller cell in PET-OMat (61 atoms, at least 2 paths, minima and saddles relaxed again with 301 atoms): 2.1 h on 16 vCPUs (Intel Xeon).", "The learned potential PET-OMat, relaxations and nudged elastic bands for an interstitial's hops, then single points of the smaller cell in PET-MAD (61 atoms, at least 6 paths, minima and saddles relaxed again with 301 atoms): 2.1 h on 16 vCPUs (AMD EPYC).", "Together these used 68 vCPU-hours."]}}